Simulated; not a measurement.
{"formula": "BaSrSn4", "space_group": "F-43m", "property": "Mössbauer parameters", "of": {"nucleus": "119Sn"}, "method": {"name": "r²SCAN", "program": "dft", "known_error": "In our tests its isomer shifts missed 27 measured ones by 0.12 mm/s on average, and its splittings were typically a quarter off, and too large for tin(II)."}, "notes": ["The parameters are for atoms at rest. Velocities are for the γ ray of 23.87 keV. The splitting has the sign of eQVzz, for the excited level's tabulated quadrupole moment Q of −132 mb (Stone, IAEA, INDC(NDS)-0833, 2021).", "The isomer shift is against CaSnO₃ or SnO₂, from the density at the nucleus by a straight line that is fitted to the measured shifts of 27 sites. How well it ranks similar crystals hasn't been tested.", "Spin–orbit coupling is left out, which can move the gradients at and beside Sn. In our tests it moved some heavy elements' by next to nothing, and Bi's in Bi₂Se₃ by over half."], "caution": "The crystal's structure or ground state is in some doubt; see the notes after the results.", "values": {"sites": {"Sn": {"isomer_shift_mm_per_s": 2.45, "quadrupole_splitting_mm_per_s": -0.86, "Vzz_1e21_V_per_m2": 10.3, "asymmetry": 0, "Vzz_axis": "along ⟨111⟩"}}}, "structure": {"cell": {"a": 9.141}, "sites": [["Ba", "4a", 0, 0, 0], ["Sr", "4c", 0.25, 0.25, 0.25], ["Sn", "16e", 0.6306, 0.6306, 0.6306]], "relaxed_in": "r²SCAN", "starting_structure": "a calculated one from the Alexandria database"}, "ground_state": {"method": "r²SCAN", "program": "dft", "energy_above_hull_meV_per_atom": 134, "magnetic_order": "none"}, "notes_on_the_results": {"notes": ["By Löwdin's projections, Sn's valence shell holds 1.51 s and 2.61 p electrons, of which the p orbital along the axis of Vzz holds 0.74 electrons, and the two across it 0.93 each on average. These counts move charge from anions to cations, so they compare only between sites with like neighbours, and to about 0.03 electron. In our tests an imbalance of under 0.2 electron followed the gradient poorly. In a few test crystals an s electron was worth about +3.6 mm/s of shift, and a p electron −0.4.", "The remaining notes are on the crystal's structure and ground state.", "Another structure of this formula, one built by analogy with a form of BaSrSb₄, in space group P2/m, lies 129 meV per atom below the crystal."]}, "run_times": {"this_property": ["r²SCAN single point with electric field gradients, 2 runs (6 atoms): 13 s (1,024 k-points) and 29 s (13×13×13 k-mesh) on 4 vCPUs (AMD EPYC).", "r²SCAN single point (6 atoms, 8×8×8 k-mesh): 15 s on 4 vCPUs (AMD EPYC).", "Together these used 3.8 vCPU-minutes."]}}